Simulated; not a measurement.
{"formula": "Ta2VRh5", "space_group": "Pbam", "property": "magnetic ground state among collinear orders", "method": {"name": "r²SCAN", "program": "dft", "known_error": "On metals of V to Ni other than oxides and halides in our tests, it told rightly whether a magnet has a net moment or is an antiferromagnet in 82 of 96, made strong magnets' net moments 14% too large on average, and gave moments to 13 of 22 that have no magnetic order. Its competing phases and elements may have used any of our builds. Put on one zero, their energies agreed within 0.13 meV per atom in nine of ten, but about one magnetic run in fifty ended in another state."}, "notes": ["The moments are spins alone, and a site's is that within a sphere whose radius is about 0.4 of its atom's shortest bond.", "A label such as Rh1 counts that element's sites, in the structure's order.", "The values with spin–orbit coupling rest on a further run, with no atom moved and the spins started along c. All the others leave it out.", "Plain r²SCAN's moments in the antiferromagnetic metals that we tested were about right where the measured ones are large, but 1 to 2 μB too high where those are about 2 μB or less. Plain r²SCAN also gives moments, small or large, to many metals that have no magnetic order."], "caution": "Some of these results are doubtful; see the notes after them.", "structure": {"cell": {"a": 5.478, "b": 10.918, "c": 3.909}, "sites": [["Ta", "4g", 0.2126, 0.365, 0], ["V", "2b", 0, 0, 0.5], ["Rh", "2d", 0, 0.5, 0.5], ["Rh", "4g", 0.2219, 0.116, 0], ["Rh", "4h", 0.0347, 0.7539, 0.5]], "relaxed_in": "r²SCAN", "starting_structure": "a calculated one from the Alexandria database"}, "values": {"magnetic_order": "antiferromagnetic", "kind_of_order_is_decided_in_this_method": true, "net_moment_μB_per_formula_unit": 0.0, "site_moments_μB": {"V": [1.39, -1.39], "Rh1": [0.03, -0.03], "Rh3": [0.06, -0.06]}, "with_spin_orbit": {"sizes_of_spin_moments_μB": {"V": 1.37}}, "without_it_on_the_same_k_points": {"sizes_of_spin_moments_μB": {"V": 1.37}}, "list_of_orders": [{"order": "the ground state's order (spins opposed in all of the V–V pairs at 3.92 Å, none at 5.47 Å and none at 6.10 Å)", "energy_meV_per_magnetic_atom": -18.9}, {"order": "spins opposed in all of the V–V pairs at 3.92 Å, none at 5.47 Å and half at 6.10 Å", "energy_meV_per_magnetic_atom": -18.0}, {"order": "spins opposed in all of the V–V pairs at 3.92 Å, none at 5.47 Å and all at 6.10 Å", "energy_meV_per_magnetic_atom": -16.6}, {"order": "spins opposed in all of the V–V pairs at 3.92 Å, all at 5.47 Å and half at 6.10 Å", "energy_meV_per_magnetic_atom": -14.4}, {"order": "parallel spins", "energy_meV_per_magnetic_atom": 0}]}, "ground_state": {"method": "r²SCAN", "program": "dft", "energy_above_hull_meV_per_atom": 13}, "notes_on_the_results": {"notes": ["By their coarse meshes of k-points, the list's energies can be several meV off.", "Spins are opposed in all of the V–V pairs at 3.91 Å and in none at 5.48 Å. The spins form alternating (001) layers, 3.9 Å apart.", "This is the lowest state found from nine collinear starts. The list's distances and energies, per V, are from rougher runs with fewer k-points, on the structure relaxed from parallel spins. With the two compared states relaxed and with the full k-points, this state lies 20 meV per V below parallel spins. The list leaves out further states, from +0.7 up."]}}